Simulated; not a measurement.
{"formula": "NH6AsO4", "space_group": "I-42d", "property": "relaxed structure and ground state", "method": {"name": "B3LYP", "program": "dft", "in_general": "The crystal is relaxed with density functional theory in a plane-wave PAW code, using B3LYP, a hybrid functional that was fitted to molecules, with a fifth of exact exchange, with spin. DFT starts from a learned potential's guess (PET-MAD or PET-OMat) where that lies near the starting structure, and from the starting structure too where the guess goes far. A few collinear magnetic orders are tried wherever a moment survives, and the relaxation keeps the starting symmetry unless such an order lowers it. All this is at 0 K, for perfectly ordered crystals, without zero-point energy, spin–orbit coupling, a Hubbard U or long-range dispersion forces. Here r²SCAN relaxes each crystal first and searches its magnetic orders. B3LYP then relaxes it again on a coarser k-mesh, and its energy is corrected to the usual mesh by the change that r²SCAN shows between the two. In HSE06, where we tested it, that leaves an error of about 2 meV per atom in an insulator, and up to 20 in a metal. Where both functionals give a crystal no moments and a gap of over 0.15 eV, and r²SCAN shows that the coarser mesh displaces its structure, that is corrected in the same way.", "caveats": ["In the real crystal, the H of each of the shortest hydrogen bonds lies in one of two places at random. Here it lies midway between them."]}, "values": {"volume_Å3_per_atom": 10.01, "density_g_per_cm3": 2.2, "formation_energy_eV_per_atom": -0.863, "band_gap_eV": 6.36, "least_direct_gap_eV": 6.47, "magnetic_order": "none"}, "structure": {"cell": {"a": 7.53, "c": 8.476}, "sites": [["N", "4a", 0, 0, 0], ["H", "8d", 0.344, 0.25, 0.125], ["H", "16e", 0.0201, 0.6111, 0.3188], ["As", "4b", 0, 0, 0.5], ["O", "16e", 0.0911, 0.663, 0.862]], "relaxed_in": "B3LYP", "starting_structure": "a calculated one from the Materials Project", "before_relaxation": {"space_group": "I-42d", "cell": {"a": 7.633, "c": 8.01}, "sites": [["N", "4a", 0, 0, 0], ["H", "8d", 0.3428, 0.25, 0.125], ["H", "16e", 0.0155, 0.6114, 0.323], ["As", "4b", 0, 0, 0.5], ["O", "16e", 0.0913, 0.6644, 0.8693]]}}, "notes_on_the_results": {"notes": ["Relaxed NH₆AsO₄: space group I-42d, 24 atoms in the primitive cell, 10.01 Å³ per atom, 2.20 g/cm³", "Neighbours: N has 4 H at 1.03 Å. H1 has 2 O at 1.20 Å (175° apart). H2 has 1 N at 1.03 Å, and faces 1 O at 1.88 Å (N–H···O 163°). As has 4 O at 1.70 Å [AsO₄ tetrahedron]. O has 1 H at 1.20 Å and 1 As at 1.70 Å.", "Formation energy: −0.863 eV per atom, from N₂ molecules, H₂ molecules, grey As (space group R-3m) and O₂ molecules.", "Magnetism: no moments.", "r²SCAN had relaxed the crystal to 9.34 Å³ per atom.", "Band gap (B3LYP): 6.36 eV, indirect, from a point near k = (0.36, 0.36, 0) to Γ. The least direct gap is 6.47 eV, at Γ. On this structure r²SCAN's gap is 4.92 eV, and its least direct gap is 5.01 eV. Here k is in the reciprocal axes of the conventional cell."]}, "run_times": {"this_calculation": ["r²SCAN single point, 3 runs (24 atoms): from 3 s (16 k-points) to 18 s (45 k-points, spin-polarised) on 4 vCPUs (AMD EPYC), summing to 31 s.", "r²SCAN relaxation (24 atoms, 45 k-points, 8 steps): 37 s on 4 vCPUs (AMD EPYC).", "r²SCAN relaxation (24 atoms, 192 k-points, 2 steps): 11 s on 16 vCPUs (AMD EPYC).", "B3LYP relaxation, 2 runs (24 atoms, 16 k-points): 40 s (2 steps) and 2.1 min (14 steps) on 16 vCPUs.", "r²SCAN single point with band energies (24 atoms, 45 k-points, bands at 35 k-points): 8 s on 16 vCPUs (Intel Xeon).", "r²SCAN single point with band energies (24 atoms, 45 k-points, bands at 10 k-points): 9 s on 4 vCPUs (AMD EPYC).", "B3LYP single point with band energies (24 atoms, 3×3×3 k-mesh, bands at 1 k-point): 18 s on 16 vCPUs (AMD EPYC).", "Together these used 60 vCPU-minutes."]}}